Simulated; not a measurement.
{"formula": "Mn3Ni12Ge", "space_group": "P4/mmm", "property": "Bader charges", "method": {"name": "r²SCAN, with Bader's analysis of the density", "program": "our DFT code", "known_error": "In our tests on over 100 crystals, our DFT code's and VASP's mean charges of an element differed by 0.01 e in the median, and by about 0.3 e at most, in perchlorates, where our DFT code's match a calculation with all the electrons."}, "notes": ["Sites are numbered by element in the order of the structure's list, and are given only where an element's atoms differ by 0.05 e or more.", "A Bader charge is not an oxidation state: in a salt it's usually smaller, and in an alloy it also counts how the atoms share the space.", "Our own script averages the atoms' charges, and gives any maximum of the density on a bond between two like atoms of a non-metal or metalloid to those atoms.", "Electrons between the atoms, as in an electride, count as an atom's unless the density has a maximum there.", "The remaining notes are on the crystal's structure and ground state.", "r²SCAN can give a metal moments that are too large, or that the real one lacks, and can choose the wrong order."], "values": {"mean_charges_e": {"Mn": 0.68, "Ni": -0.19, "Ge": 0.18}, "charges_of_unlike_sites_e": {"Ni1": -0.23, "Ni2": -0.08, "Ni3": -0.21, "Ni4": -0.23, "Ni5": -0.15}, "mean_basin_volumes_Å3": {"Mn": 10.1, "Ni": 11.3, "Ge": 12.4}}, "structure": {"cell": {"a": 3.554, "c": 14.133}, "sites": [["Mn", "1a", 0, 0, 0], ["Mn", "2g", 0, 0, 0.2499], ["Ni", "1c", 0.5, 0.5, 0], ["Ni", "1d", 0.5, 0.5, 0.5], ["Ni", "2h", 0.5, 0.5, 0.2517], ["Ni", "4i", 0, 0.5, 0.1254], ["Ni", "4i", 0, 0.5, 0.3764], ["Ge", "1b", 0, 0, 0.5]], "relaxed_in": "r²SCAN", "starting_structure": "a calculated one from the Alexandria database"}, "ground_state": {"method": "r²SCAN", "program": "our DFT code", "energy_above_hull_meV_per_atom": 4, "magnetic_order": "ferromagnetic"}, "run_times": {"this_property": ["Our DFT code, r²SCAN single point with Bader charges (16 atoms, 1,352 k-points, spin-polarised): 91 s on 16 vCPUs (AMD EPYC)."]}}